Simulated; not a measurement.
{"formula": "Na6VH8", "space_group": "Fm-3m", "property": "orbital make-up of the electronic states", "method": {"name": "r²SCAN, with Löwdin's projections of the states", "program": "our DFT code", "known_error": "In our tests on 61 crystals, our DFT code and VASP agreed within 0.05 eV on a centre and 1 point on a share nine times in ten, but another choice of orbitals often changes a share by 10 to 60% of itself, and typically moves a centre by 0.1 eV, or by 0.3 for an early metal's d and 0.7 for a metal's p."}, "notes": ["Our DFT code projects the states on free atoms' orbitals, made orthogonal by Löwdin's method, and our own script averages over energy, so counts and shares are approximate.", "A shell's centre is the mean energy of the middle 80% of its filled states, over all its element's atoms, and its marks are the means around their 10% and 90% points. Its count includes its share of the bonds, so a formally empty shell has one too.", "Energies are from the valence-band top, and states are counted down to −12 eV, or −17 for V 3d. A shell may have gaps between its marks, so its centre is a mean and needn't be a level. Weight in a distant band can pull a mark far out, and the centre too.", "The shares of the highest filled and the lowest empty state are means over any states that are degenerate with them. Those within 0.3 eV can differ, since a flatter band nearby can outweigh that state.", "The remaining notes are on the crystal's structure and ground state.", "r²SCAN can choose the wrong magnetic order, or give one to a crystal that really has none."], "caution": "Some of these results are doubtful; see the notes after them.", "values": {"filled_shells": {"V 3d": {"electrons_per_atom": 3.9, "centre_eV": -0.65, "lower_mark_eV": -3.0, "upper_mark_eV": 0.0}, "H 1s": {"electrons_per_atom": 1.5, "centre_eV": -2.99, "lower_mark_eV": -4.5, "upper_mark_eV": -2.2}}, "shares_within_0.3_eV_of_the_valence_band_top_percent": {"V 3d": 95, "H 1s": 2, "the rest": 4}, "shares_within_0.3_eV_of_the_conduction_band_bottom_percent": {"V 3d": 40, "H 1s": 5, "the rest": 55}, "shares_of_the_highest_filled_state_percent": {"V 3d": 95, "H 1s": 3, "the rest": 2}, "shares_of_the_lowest_empty_state_percent": {"V 3d": 44, "H 1s": 3, "the rest": 53}}, "structure": {"cell": {"a": 9.32}, "sites": [["Na", "24d", 0, 0.25, 0.25], ["V", "4a", 0, 0, 0], ["H", "8c", 0.25, 0.25, 0.25], ["H", "24e", 0.2042, 0, 0]], "relaxed_in": "r²SCAN", "starting_structure": "a calculated one, made by putting other elements into a structure from the Materials Project or the Crystallography Open Database and relaxing it with the learned potential PET-OMat"}, "ground_state": {"method": "r²SCAN", "program": "our DFT code", "energy_above_hull_meV_per_atom": 0, "magnetic_order": "antiferromagnetic"}, "notes_on_the_results": {"notes": ["The rest of the states lies in shells that aren't named, such as most elements' outer s, or in no orbital, as between the atoms. At the conduction-band bottom it is so large that the named shells are a poor description. Most metals' empty p shells aren't projected on, so their neighbours' counts and shares take in part of that weight.", "The remaining notes are on the crystal's structure and ground state.", "Without a U, the gap in r²SCAN of a compound with moments on an open d shell can be several times too narrow."]}, "run_times": {"this_property": ["Our DFT code, r²SCAN single point with density of states (30 atoms, 48 k-points, 486-point k-mesh for the density of states, spin-polarised): 44 s on 16 vCPUs (Intel Xeon)."]}}